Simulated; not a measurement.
{"reaction": "SiH3(NEtMe) → SiH3 + NEtMe", "what": "Loss of NEtMe from (ethylmethylamino)silane as a radical, in the gas", "ligands": {"NEtMe": "ethylmethylamido"}, "about": "Each species is calculated as one uncharged molecule in vacuum, in its lowest form found, whatever its form in a real solid, liquid or vapour. Molecules are chosen to fill series, and some have never been made.", "series": ["Loss of NEtMe from MH3(NEtMe) as a radical, in the gas", "Loss of X from SiH3X as a radical, in the gas", "Loss of NEtMe from Si(NEtMe)Z3 as a radical, in the gas"], "method": {"program": "Our DFT code, in Gaussian basis sets, with all electrons and scalar relativity (X2C).", "structures": "Shapes, conformers and spins were searched with the learned potential OrbMol-v2. The lowest few of each spin were then relaxed in PBE0-D3(BJ), which also gave the harmonic vibrations. That used x2c-TZVPPall on C and H, and the energies' basis on other atoms.", "energies": "Single points on those structures, each with a search for lower electronic states, in x2c-TZVPPall (quadruple zeta from K on) with added diffuse functions, and with no counterpoise correction. Open shells are unrestricted, and so is a singlet where that lowers it. Each species has the spin that is lowest in ωB97M-V, which is the main method. ωB97M(2) is a double hybrid.", "CCSD(T)": "On restricted Hartree–Fock orbitals, in x2c-TZVPPall, plus MP2's change on going to x2c-QZVPPall with added diffuse functions. Hf to Hg instead have cc-pwCVTZ-PP and cc-pwCVQZ-PP, with core potentials. The valence is correlated, with any shells just under it, and the rest is frozen. It isn't extrapolated to a complete basis.", "ωB97M-V in PySCF": "A repeat in a second code, PySCF, on the same structures, in def2-TZVPPD, which has core potentials beyond Kr and otherwise no relativity.", "thermal_terms": "An ideal gas at 1 bar, of rigid rotors with PBE0-D3(BJ)'s unscaled harmonic vibrations. The entropy of modes under about 100 cm⁻¹ is damped by Grimme's formula. Only one conformer counts, so entropies and free energies of floppy molecules are rough. All the methods share these terms, and the spin–orbit shift.", "charges_and_bond_orders": "Intrinsic charges and spin populations come from our DFT code's own form of intrinsic atomic orbitals, and bond orders are Wiberg–Mayer indices in similar orbitals.", "spin_orbit_coupling": "Only degenerate radicals' first-order lowering is counted, from their PBE0 orbitals, or for a free atom from our DFT code's built-in PBE atom."}, "check_against_measurements": "This reaction counts as unchecked, as the check had too few cases like it. On 36 measured main-group bond enthalpies (nearly all to H, halogens or alkyls, and none of them to Ga or In), ωB97M-V is off by a mean of 10 kJ/mol (3.1%), and passes the marks that were set beforehand.", "check_of_the_search": "Of 139 random reactions that were searched again, with 2.5 times the effort and other random starts, 0 of 263 species and 2 of 32 saddles came out over 4 kJ/mol lower. The largest fall in a barrier was 41 kJ/mol (13%). The reaction enthalpies moved by a mean of 0.1 kJ/mol (0.04%). That leaves out 1 whose repeat hadn't ended.", "products_less_reactants": {"enthalpy_at_298_K_kJ_per_mol": {"ωB97M-V": 374.5, "PBE0-D3(BJ)": 351.4, "r²SCAN-D4": 335.3, "ωB97M(2)": 377.7, "CCSD(T)": 372.8, "ωB97M-V in PySCF": 374.7}, "agreement": "The 6 values agree on its sign. They span 42 kJ/mol, or 11% of ωB97M-V's.", "its_parts_kJ_per_mol": {"ωB97M-V electronic energy": 392.4, "spin–orbit shift": 0.0, "PBE0-D3(BJ) zero-point energy": -23.0, "heating to 298 K": 5.1}, "PBE0-D3(BJ)_entropy_at_298_K_J_per_mol_K": 170, "ωB97M-V_Gibbs_energy_at_1_bar_kJ_per_mol": {"298 K": 324, "500 K": 289, "700 K": 255}, "D3(BJ)_dispersion's_part_of_PBE0's_value_kJ_per_mol": 11.3}, "the_broken_bond_in_PBE0-D3(BJ)": {"ligand": "NEtMe", "distances_Å": {"Si–N": 1.716}, "bond_order": 0.89, "relaxed_force_constant_N_per_m": 422, "ligand's_intrinsic_charge_e": -0.33, "ligand's_Bader_charge_e": -0.77, "electronic_energy_to_part_the_unrelaxed_fragments_kJ_per_mol": 380, "their_relaxation_afterwards_kJ_per_mol": {"the rest": -2, "the ligand": -10}}, "ceilings_on_the_rate": {"method": "A rough ceiling, as no path was searched: the equilibrium constant, times the rate at which the two products would rejoin if every collision of hard spheres 5 Å across did so, and at most kT/h. A barrier to rejoining, a change of spin or the need to line up makes the real rate lower, perhaps by powers of ten. It's the forward rate alone, in the high-pressure limit, so a small molecule at a reactor's pressure can be far slower, and a surface far faster. The rates aren't checked against measurements, and an error of 10 kJ/mol changes one 8-fold at 300 °C. The methods share their entropies, whose error can be tenfold too, and isn't in the spread.", "200 °C": {"log10_of_the_rate_per_s": {"ωB97M-V": -22.5, "PBE0-D3(BJ)": -19.9, "r²SCAN-D4": -18.2, "ωB97M(2)": -22.8, "CCSD(T)": -22.3}, "spread_across_methods_in_powers_of_ten": 4.7, "in_ωB97M-V": {"set_by": "the products' parting", "ΔH_kJ_per_mol": 375, "log10_of_the_prefactor_of_exp(−ΔH/RT)_per_s": 18.9}}, "300 °C": {"log10_of_the_rate_per_s": {"ωB97M-V": -15.3, "PBE0-D3(BJ)": -13.2, "r²SCAN-D4": -11.7, "ωB97M(2)": -15.6, "CCSD(T)": -15.2}, "spread_across_methods_in_powers_of_ten": 3.9, "in_ωB97M-V": {"set_by": "the products' parting", "ΔH_kJ_per_mol": 374, "log10_of_the_prefactor_of_exp(−ΔH/RT)_per_s": 18.8}}, "400 °C": {"log10_of_the_rate_per_s": {"ωB97M-V": -10.3, "PBE0-D3(BJ)": -8.5, "r²SCAN-D4": -7.2, "ωB97M(2)": -10.5, "CCSD(T)": -10.2}, "spread_across_methods_in_powers_of_ten": 3.3, "in_ωB97M-V": {"set_by": "the products' parting", "ΔH_kJ_per_mol": 373, "log10_of_the_prefactor_of_exp(−ΔH/RT)_per_s": 18.7}}}, "species": [{"species": "SiH3(NEtMe)", "name": "(ethylmethylamino)silane", "formula": "C3H11NSi", "spin": "singlet", "starts_relaxed": {"by the learned potential": 24, "by DFT, until clearly higher": 3}, "in_PBE0-D3(BJ)": {"bonds_to_the_centre": [{"ligand": "H", "count": 1, "distances_Å": {"Si–H": 1.496}, "bond_order": 0.89, "relaxed_force_constant_N_per_m": 265, "ligand's_intrinsic_charge_e": -0.17}, {"ligand": "H", "count": 2, "distances_Å": {"Si–H": 1.486}, "bond_order": 0.94, "relaxed_force_constant_N_per_m": 279, "ligand's_intrinsic_charge_e": -0.14}, {"ligand": "NEtMe", "count": 1, "distances_Å": {"Si–N": 1.716}, "bond_order": 0.89, "relaxed_force_constant_N_per_m": 422, "ligand's_intrinsic_charge_e": -0.33}], "angles_degrees": {"H–Si–H": [107, 111], "H–Si–N": [108, 116]}, "centre's_charge_e": {"intrinsic": 0.78, "Bader": 2.82}, "dipole_moment_D": 1.12, "highest_filled_level_eV": -6.36, "orbital_gap_eV": 6.15, "zero_point_energy_kJ_per_mol": 356.1, "entropy_at_298_K_J_per_mol_K": 361, "strongest_harmonic_infrared_bands_[cm⁻¹,km/mol]": [[971, 323], [1238, 87], [2152, 170], [2215, 217], [2993, 72]], "atoms_Å": "Si 0.000 0.000 0.000; H 0.725 -1.274 -0.298; H -0.505 0.523 -1.296; H 0.982 0.931 0.613; C -0.967 -1.571 3.093; C -1.137 -0.176 2.508; N -1.332 -0.135 1.073; C -2.602 -0.643 0.613; H -1.845 -2.192 2.906; H -0.100 -2.073 2.658; H -0.823 -1.519 4.174; H -0.257 0.428 2.749; H -1.992 0.319 2.987; H -2.718 -1.727 0.747; H -3.422 -0.153 1.150; H -2.729 -0.429 -0.450"}}, {"species": "SiH3", "name": "silyl radical", "formula": "H3Si", "spin": "doublet", "⟨S²⟩_in_ωB97M-V": 0.751, "starts_relaxed": {"by the learned potential": 16, "by DFT, until clearly higher": 3}, "in_PBE0-D3(BJ)": {"bonds_to_the_centre": [{"ligand": "H", "count": 3, "distances_Å": {"Si–H": 1.485}, "bond_order": 0.98, "relaxed_force_constant_N_per_m": 282, "ligand's_intrinsic_charge_e": -0.1}], "angles_degrees": {"H–Si–H": [111]}, "centre's_charge_e": {"intrinsic": 0.3, "Bader": 2.0}, "centre's_intrinsic_spin_population": 1.01, "dipole_moment_D": 0.01, "highest_filled_level_eV": -6.4, "orbital_gap_eV": 3.84, "zero_point_energy_kJ_per_mol": 55.4, "entropy_at_298_K_J_per_mol_K": 217, "strongest_harmonic_infrared_bands_[cm⁻¹,km/mol]": [[746, 54], [925, 114], [2195, 7], [2235, 209]], "atoms_Å": "Si 0.000 0.000 0.000; H 1.078 -0.775 -0.666; H 0.330 1.447 0.047; H -0.283 -0.531 1.358"}}, {"species": "NEtMe", "name": "ethylmethylaminyl radical", "formula": "C3H8N", "smiles": "CC[N]C", "spin": "doublet", "⟨S²⟩_in_ωB97M-V": 0.754}], "run_times": ["search over shapes, conformers and spins, with the learned potential OrbMol-v2, 3 runs (4 to 16 atoms): 11 to 33 s each on 4 vCPUs (AMD EPYC, Intel Xeon).", "PBE0-D3(BJ) relaxations and vibrations, in our DFT code, 3 runs (4 to 16 atoms): 10 to 67 s each on 4 vCPUs (AMD EPYC).", "single points in four functionals, with PBE0's charges and bond orders, in our DFT code, 3 runs (4 to 16 atoms): 11 to 74 s each on 4 vCPUs (AMD EPYC).", "CCSD(T) in a triple-zeta basis, and MP2 in a quadruple-zeta one, in our DFT code (16 atoms): 63 s on 16 vCPUs (AMD EPYC).", "CCSD(T) in a triple-zeta basis, and MP2 in a quadruple-zeta one, in our DFT code (4 atoms): 4 s on 4 vCPUs (AMD EPYC).", "CCSD(T) in a triple-zeta basis, and MP2 in a quadruple-zeta one, in our DFT code (12 atoms): 94 s on 8 vCPUs (AMD EPYC).", "PBE0-D3(BJ) single points of the two unrelaxed fragments, in our DFT code (12 atoms): 6 s on 4 vCPUs (AMD EPYC)."]}